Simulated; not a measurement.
{"formula": "Y4Ni4Bi3Sb5", "space_group": "P-4m2", "property": "electric field gradients and quadrupole couplings", "method": {"name": "r²SCAN", "program": "our DFT code", "known_error": "In our tests on 74 crystals, 83 quadrupole couplings of various elements lay typically 10% from the measured ones, and within 25% four times in five, though small ones can be far off."}, "notes": ["The gradients are for atoms at rest. Vzz is the tensor's principal value of largest size. A coupling is the size of eQVzz/h, for the isotope's tabulated quadrupole moment Q (Stone, IAEA, INDC(NDS)-0833, 2021, and for Bi arXiv:2503.19488). A site's number counts its element's sites in the structure's order. The gradients are calculated with harder PAW data than usual, which can change the gradients at elements other than Bi by about a tenth.", "Spin–orbit coupling is left out, which can move the gradients at and beside Bi and Sb. In our tests it moved some heavy elements' by next to nothing, and Bi's in Bi₂Se₃ by over half."], "caution": "Some of these results are doubtful; see the notes after them.", "values": {"sites": {"Y1": {"Vzz_1e21_V_per_m2": -1.45, "asymmetry": 0.04}, "Y2": {"Vzz_1e21_V_per_m2": -1.95, "asymmetry": 0.25}, "Ni1": {"Vzz_1e21_V_per_m2": 0.47, "asymmetry": 0.06, "isotope": "61Ni", "quadrupole_coupling_size_MHz": 1.85, "highest_NQR_line_MHz": 0.925}, "Ni2": {"Vzz_1e21_V_per_m2": 0.56, "asymmetry": 0.08, "isotope": "61Ni", "quadrupole_coupling_size_MHz": 2.2, "highest_NQR_line_MHz": 1.1}, "Bi1": {"Vzz_1e21_V_per_m2": -68.5, "asymmetry": 0.0, "Vzz_axis": "along c", "isotope": "209Bi", "quadrupole_coupling_size_MHz": 699, "highest_NQR_line_MHz": 116}, "Bi2": {"Vzz_1e21_V_per_m2": -68.7, "asymmetry": 0.0, "Vzz_axis": "along c", "isotope": "209Bi", "quadrupole_coupling_size_MHz": 701, "highest_NQR_line_MHz": 117}, "Bi3": {"Vzz_1e21_V_per_m2": -84.4, "asymmetry": 0.0, "Vzz_axis": "along c", "isotope": "209Bi", "quadrupole_coupling_size_MHz": 861, "highest_NQR_line_MHz": 144}, "Sb1": {"Vzz_1e21_V_per_m2": -29.1, "asymmetry": 0.0, "isotope": "121Sb", "quadrupole_coupling_size_MHz": 382, "highest_NQR_line_MHz": 115}, "Sb2": {"Vzz_1e21_V_per_m2": 3.92, "asymmetry": 0.01, "isotope": "121Sb", "quadrupole_coupling_size_MHz": 51.5, "highest_NQR_line_MHz": 15.5}, "Sb3": {"Vzz_1e21_V_per_m2": 4.13, "asymmetry": 0.08, "isotope": "121Sb", "quadrupole_coupling_size_MHz": 54.2, "highest_NQR_line_MHz": 16.2}}}, "structure": {"cell": {"a": 4.401, "c": 19.004}, "sites": [["Y", "2g", 0, 0.5, 0.1373], ["Y", "2g", 0, 0.5, 0.6334], ["Ni", "2e", 0, 0, 0.2511], ["Ni", "2f", 0.5, 0.5, 0.2511], ["Bi", "1a", 0, 0, 0], ["Bi", "1b", 0.5, 0.5, 0], ["Bi", "1c", 0.5, 0.5, 0.5], ["Sb", "1d", 0, 0, 0.5], ["Sb", "2g", 0, 0.5, 0.3187], ["Sb", "2g", 0, 0.5, 0.8165]], "relaxed_in": "r²SCAN", "starting_structure": "a guess, made by putting other elements into another crystal's structure, and relaxing or resizing it with learned potentials"}, "ground_state": {"method": "r²SCAN", "program": "our DFT code", "energy_above_hull_meV_per_atom": 67, "magnetic_order": "none"}, "notes_on_the_results": {"notes": ["By Löwdin's projections, Bi1's p orbital along the axis of Vzz holds 1.37 electrons, and the two across it 1.00 each on average; Bi2's p orbital along the axis of Vzz holds 1.37 electrons, and the two across it 1.00 each on average; Bi3's p orbital along the axis of Vzz holds 1.37 electrons, and the two across it 0.96 each on average. These counts move charge from anions to cations, so they compare only between sites with like neighbours, and to about 0.03 electron. In our tests such counts followed large changes of a gradient, but not always those of about 10%.", "The gradient at Ni1 and Ni2 is less sure than the known error says. In our repeats of gradients over 0.3 × 10²¹ V/m² that passed our other checks, our DFT code's and VASP's sizes differed by over a quarter at 17 of 48 sites of Ni and 12 of 44 of Ir, against 4% of all others.", "At Y1, Y2, Ni1, Ni2, Sb1, Sb2 and Sb3, a coarser mesh of k-points may change the gradient by up to a quarter, or by 0.04 × 10²¹ V/m² where it is small."]}, "run_times": {"this_property": ["Our DFT code, r²SCAN single point with electric field gradients (16 atoms, 512 k-points, 800 eV cutoff): 2.6 min on 16 vCPUs (Intel Xeon).", "Our DFT code, r²SCAN single point with electric field gradients (16 atoms, 256 k-points, 800 eV cutoff): 5.0 min on 4 vCPUs (Intel Xeon).", "Our DFT code, r²SCAN single point (16 atoms, 256 k-points): 2.5 min on 4 vCPUs (Intel Xeon).", "Together these used 71 vCPU-minutes."]}}